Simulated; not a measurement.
{"formula": "Hf2PdCu3Al2", "space_group": "P3m1", "property": "Bader charges", "method": {"name": "r²SCAN, with Bader's analysis of the density", "program": "our DFT code", "known_error": "In our tests on over 100 crystals, our DFT code's and VASP's mean charges of an element differed by 0.01 e in the median, and by about 0.3 e at most, in perchlorates, where our DFT code's match a calculation with all the electrons."}, "notes": ["Sites are numbered by element in the order of the structure's list, and are given only where an element's atoms differ by 0.05 e or more.", "A Bader charge is not an oxidation state: in a salt it's usually smaller, and in an alloy it also counts how the atoms share the space.", "Our own script averages the atoms' charges, and gives any maximum of the density on a bond between two like atoms of a non-metal or metalloid to those atoms.", "Electrons between the atoms, as in an electride, count as an atom's unless the density has a maximum there.", "The values leave out spin–orbit coupling."], "values": {"mean_charges_e": {"Hf": 1.65, "Pd": -1.99, "Cu": -1.33, "Al": 1.35}, "charges_of_unlike_sites_e": {"Hf1": 1.59, "Hf2": 1.7, "Cu1": -1.26, "Cu2": -1.48, "Cu3": -1.26, "Al1": 1.18, "Al2": 1.52}, "mean_basin_volumes_Å3": {"Hf": 14.2, "Pd": 23.2, "Cu": 17.7, "Al": 9.6}}, "structure": {"cell": {"a": 4.215, "c": 8.049}, "sites": [["Hf", "1a", 0, 0, 0], ["Hf", "1b", "1/3", "2/3", 0.4936], ["Pd", "1a", 0, 0, 0.6604], ["Cu", "1a", 0, 0, 0.3294], ["Cu", "1b", "1/3", "2/3", 0.1573], ["Cu", "1b", "1/3", "2/3", 0.8366], ["Al", "1c", "2/3", "1/3", 0.2321], ["Al", "1c", "2/3", "1/3", 0.7635]], "relaxed_in": "r²SCAN", "starting_structure": "a calculated one from the Open Quantum Materials Database"}, "ground_state": {"method": "r²SCAN", "program": "our DFT code", "energy_above_hull_meV_per_atom": 27, "magnetic_order": "none"}, "run_times": {"this_property": ["Our DFT code, r²SCAN single point with Bader charges (8 atoms, 882 k-points): 67 s on 4 vCPUs (AMD EPYC)."]}}